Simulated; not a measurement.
{"formula": "Ce2Ir5B2", "space_group": "R-3m", "property": "magnetic ordering temperature, exchange couplings and magnons", "method": {"name": "r²SCAN linear response, with a classical Monte Carlo", "program": "The DFT code and UppASD 6.0.2"}, "notes": ["The spins are turned slightly, with all the electrons free to relax, and the energy is mapped on E = −Σ J e·e over pairs of unit vectors, so a positive J favours parallel spins.", "The response is on a k-mesh of 392 points, with 192 empty bands and a smearing of 0.1 eV.", "The Curie–Weiss temperature is much rougher than an ordering temperature, and can have the wrong sign where couplings compete.", "An element's sites are numbered as they come in the structure.", "The remaining notes are on the crystal's structure and ground state.", "r²SCAN leaves the 4f electron of trivalent Ce at the Fermi level, which can make an insulator a metal. A partly filled 4f shell has several states in r²SCAN, and a calculation can end in one that is up to 0.1 eV per atom above the lowest.", "r²SCAN can give a metal moments that are too large, or that the real one lacks, and can choose the wrong order."], "caution": "Some of these results are doubtful; see the notes after them.", "structure": {"cell": {"a": 5.492, "c": 31.444}, "sites": [["Ce", "6c", 0, 0, 0.3476], ["Ce", "6c", 0, 0, 0.4499], ["Ir", "3a", 0, 0, 0], ["Ir", "9d", 0.5, 0, 0.5], ["Ir", "18h", 0.164, 0.836, 0.929], ["B", "6c", 0, 0, 0.1177], ["B", "6c", 0, 0, 0.2167]], "relaxed_in": "r²SCAN", "starting_structure": "a measured one from the Crystallography Open Database"}, "values": {"curie_temperature_K": null}, "ground_state": {"method": "r²SCAN", "program": "dft", "energy_above_hull_meV_per_atom": 0, "magnetic_order": "ferromagnetic", "kind_of_order_is_decided_in_this_method": false}, "notes_on_the_results": {"notes": ["Because of the f moments of Ce, none of the figures below is given as a value.", "In this calculation it is a metal. Its spins are Ce1 0.26 and Ce2 0.61 μB, with what they induce around them. Spin–orbit coupling is left out, and the functional describes the f moments of Ce badly, so what follows may be far from the truth.", "The chief couplings in meV, each with the first atom's number of such neighbours: Ce2–Ce2 +22.8 (1 at 3.15 Å), +1.0 (6 at 5.49 Å); Ce1–Ce2 +0.5 (1 at 3.21 Å), +0.5 (6 at 6.36 Å), +0.1 (1 at 6.36 Å); Ce1–Ce1 +0.7 (3 at 3.30 Å), +0.35 (6 at 5.49 Å).", "All of one atom's couplings add up to: Ce1 +9.94, Ce2 +35.2 meV. The model fades them out between 7 and 14 Å, and each sum is of the faded ones, though the chief couplings are given whole.", "In the model this order is stable against every small turn, so no spiral, canting or other order lies lower.", "In a classical Monte Carlo (UppASD) it orders at 51 K, against 121 K in mean field. Moments this small change their size as they turn, which the model leaves out, so the temperatures may be wrong by a factor of two or more. The Curie–Weiss temperature is +116 K.", "Magnons, by UppASD's linear spin-wave theory without anisotropy: their band is 198 meV wide, and the stiffness D of ħω = Dq² is 329 meV Å². That is an exchange stiffness A of 0.84 pJ/m. The higher magnons would be broadened by the electrons' spin flips. The model holds these small moments at a fixed size, so its magnons may be far off.", "The remaining notes are on the crystal's structure and ground state.", "The magnetic order is undecided, since the lowest states are too close to rank with confidence."]}, "run_times": {"this_property": ["r²SCAN single point (18 atoms, 50 k-points, spin-polarised, light settings): 20 s on 4 vCPUs (AMD EPYC).", "r²SCAN single point with exchange couplings (18 atoms, 392 k-points, spin-polarised): 38 min on 16 vCPUs (AMD EPYC).", "UppASD, classical Heisenberg Monte Carlo temperature scan with the model's ground state and spin waves (4 spins and 324 couplings per cell, supercells of some thousands of spins): 41 s on 16 vCPUs (AMD EPYC).", "Together these used 10 vCPU-hours."]}}